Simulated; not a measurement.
{"formula": "Mn3SnO8", "space_group": "P6_3mc", "property": "refractive index and optical absorption", "method": {"name": "r²SCAN+U by independent particles, moved to HSE06's gap, without excitons, local fields, phonons or spin–orbit coupling", "program": "dft", "known_error": "We have no test on magnets, and in our tests on 54 other crystals with direct gaps over 1.2 eV, it missed the refractive index measured below the gap by 3% on average."}, "notes": ["In a magnet one shift for all transitions is crude, and those within an ion's own shell, which colour many such crystals, are missing.", "The onsets share the error of HSE06's gap. In our tests on 44 magnetic insulators of 3d metals, HSE06 missed the measured gap, mostly an edge of absorption, by 0.7 eV on average, and was usually too wide.", "Coordinates of k are in the reciprocal axes of the conventional cell.", "The remaining notes are on the crystal's structure and ground state.", "In our tests on oxides, the gap in r²SCAN with a U missed measured ones by 0.5 eV on average, and was about as often too wide as too narrow.", "r²SCAN+U can choose the wrong magnetic order, or give one to a crystal that really has none."], "structure": {"cell": {"a": 5.716, "c": 9.307}, "sites": [["Mn", "6c", 0.1676, 0.8324, 0], ["Sn", "2b", "1/3", "2/3", 0.2787], ["O", "2a", 0, 0, 0.1002], ["O", "2b", "1/3", "2/3", 0.8954], ["O", "6c", 0.1589, 0.8411, 0.3914], ["O", "6c", 0.483, 0.517, 0.1156]], "relaxed_in": "r²SCAN+U (U = 1.7 eV on Mn)", "starting_structure": "a calculated one from the Alexandria database"}, "values": {"refractive_index_at_long_wavelengths": 2.34, "electronic_permittivity": 5.48, "refractive_index_at_589_nm": 2.46, "refractive_index_at_589_nm_by_polarisation": {"across c": 2.53, "along c": 2.33}, "birefringence_at_long_wavelengths": 0.175, "birefringence_at_589_nm": 0.203, "abbe_number": 14, "onset_of_direct_absorption_at_1_per_μm_eV": 3.49, "onset_above_band_gap_eV": 0.14, "onset_of_direct_absorption_at_10_per_μm_eV": 3.8, "direct_absorption_at_589_nm_per_μm": 0, "efficiency_of_an_ideal_solar_cell_0.5_μm_thick_by_direct_absorption_percent": 1.4}, "ground_state": {"method": "r²SCAN+U", "program": "dft", "energy_above_hull_meV_per_atom": 65, "magnetic_order": "ferromagnetic"}, "notes_on_the_results": {"notes": ["Every transition is moved up by 1.20 eV, which makes the least direct gap 3.38 eV, as in HSE06. The band gap in HSE06 is 3.35 eV, and without phonons nothing is absorbed between the two.", "The transition across r²SCAN+U's least direct gap, at a point near k = (0.43, 0, 0), is weak: its Kane energy 2|p|²/m is 0.01 eV, as a mean over polarisations (0.02 across c and 0.00 along c). The first transition at that point whose mean Kane energy is 1 eV or more lies 0.92 eV higher.", "The polarisations' onsets lie close together: their spread, from where one reaches 1 per μm to where all do, is 0.05 eV.", "Up to 10 eV, the mean ε₂, smoothed by 0.1 eV, has a peak of 8.7 at 5.2 eV."]}, "run_times": {"this_property": ["HSE06 single point with band energies (24 atoms, 48 k-points, bands at 6 k-points, spin-polarised): 86 s on 16 vCPUs (AMD EPYC).", "r²SCAN+U single point with independent-particle optics (24 atoms, 196 k-points, 208 bands, k·p interpolation between the k-points, spin-polarised): 68 s on 16 vCPUs (AMD EPYC).", "r²SCAN+U single point with independent-particle optics (24 atoms, 196 k-points, 1 k-point for the optics, 63 empty bands, spin-polarised): 54 s on 16 vCPUs (AMD EPYC).", "Together these used 55 vCPU-minutes."]}}